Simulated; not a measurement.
{"film": "amorphous In–Ga–Zn oxide (In:Ga:Zn = 4:2:3)", "defect": "an oxygen vacancy", "method": "Plane-wave PAW DFT in VASP 6.6.1, with the potentials In_d, Ga_d_GW, Zn, O and H, at 450 eV, in a periodic amorphous cell of about 72 metal atoms, made self-consistent at the one k-point (¼, ¼, ¼). Each run begins with a rough one in PBEsol, which in a charged cell gives a BRMIX warning, as it starts from neutral atoms. Every run is a single point at a structure that r²SCAN relaxed in our DFT code, in a cell that a learned potential had quenched. A defect's structure is a minimum from a search about one site. It needn't be the lowest there, nor its charge the stable one. The cell has one defect for about 100 O, and a uniform background cancels any charge. Its O are matched to the perfect film's by the least movement, which also names any vacant site, and a distance from the defect is from the nearest of that site and its H. r²SCAN and LAK are meta-GGAs, and HSE06 is a screened hybrid. A shift is a core electron's binding energy, as XPS sees it, less its element's mean in the perfect cell. An initial-state shift has no hole, and is that of the depth of r²SCAN's 1s level, for the metals too. A shift with the hole comes from the cost in total energy of taking an electron from one atom's O 1s, In 3d, Ga 2p or Zn 2p shell and out of the cell, while the valence electrons relax, without spin, and the atoms and the other core electrons are held. That cost less the 1s level's depth is set against its mean over eight O, or two atoms of that metal, drawn at random from the perfect cell, and the difference is added to the initial-state shift. A defect's cell is aligned with the perfect one on the levels of the half of the atoms that lie furthest from the defect. The atoms described are any hydroxyl's O, the nearest metal to any H on metal and, where electrons are trapped, the nearby metal or pair of metals whose spheres gain most s electrons in r²SCAN. Beside an H, those must also match the metals that hold the electrons in our DFT code. If that leaves no O or no metal, the most changed one is added, which is that within 4 Å whose 1s level the defect moves most, up or down. In, Ga and Zn count as bonded to O within 2.65, 2.35 and 2.5 Å, and to H within 2.45, 2.2 and 2.25, and H to O within 1.3.", "film's_making": "The film is modelled by 6 cubic, periodic and stoichiometric cells of 168 atoms, with no surface and no hydrogen of their own. A learned potential cooled each from a melt, at 10 K/ps from 1,900 to 700 K, at no pressure. 2 more of this film's cells were dropped for beginning to crystallise. r²SCAN relaxed the cells to zero pressure, though a cube keeps a shear stress of about 1 GPa, and aged them: it put a vacancy (neutral, and +2) or a proton at each O, or a hydride beside each metal atom, relaxed, undid that and relaxed again, and kept any form that was over 0.04 eV lower with no O–O or metal–metal bond. A wider search can still find lower ones. A sputtered or ALD film isn't made so, and its structure may differ.", "known_errors": "An initial-state shift can have the wrong sign beside a defect: in our first 450 or so defects, r²SCAN's hole added 0.4 to 1.0 eV at a hydroxyl, and took 0.3 to 1.0 eV from a metal with trapped electrons, 0.2 ± 0.1 from a hydride's metal and 0.1 ± 0.2 from an O beside a vacancy. Beside a charged defect that was alone, with no free carriers, the shifts would be roughly 0.2 eV higher for each positive charge and lower for each negative one, which can be 100% of them, and that isn't added. The few drawn atoms leave the zero of the shifts with a hole unsure by about 0.04 eV, or 8% of a shift of 0.5 eV. In five defects' cells, a cutoff of 600 eV or four k-points moved r²SCAN's shifts by at most 0.01 eV, or 2% of their mean size. Between gases, such shifts were within about 5% of those of PySCF with all electrons, though each metal had only two or three gases. No larger cell was tried, and no second code has repeated a film.", "lab_check": "Against hydroxyls' measured O 1s shifts in eight crystalline hydroxides and oxyhydroxides, r²SCAN's were 14% (0.16 eV) off on average, mostly too small, which passes our bar of 25%. LAK's and HSE06's were 12% off. In amorphous InGaZnO₄, ZnGa₂O₄ and ZnAl₂O₄, seven separations of O 1s from a metal's line, less the same in that metal's own oxide, were 92% (0.23 eV) off in r²SCAN, which misses that bar, though the sources themselves scatter by 0.1 to 0.3 eV. The shifts of metal–metal bonds in GaSe and InSe had the right sign and were 33% too small, but are too few for a test. No shift at a vacancy or a hydride was checked.", "series": "XPS shifts: oxygen vacancies in amorphous In–Ga–Zn oxide (In:Ga:Zn = 4:2:3)", "cell": {"name": "cell 3, site 149", "atoms_with_no_defect": "In32 Ga16 Zn24 O96", "side_Å": 13.0, "film's_density_g/cm³": 6.04}, "charge": "+2", "metals_about_the_vacant_site_in_the_perfect_film": "In2Zn", "atoms_within_4_Å_of_the_defect_or_described_below,_by_their_numbers_in_this_cell,_xyz_in_Å": "the vacant site: 0.00 0.00 0.00; O 165: 0.73 0.39 1.76; Zn 55: -1.32 0.64 1.40; O 134: -1.91 -1.23 0.15; In 17: 2.35 0.47 0.49; In 4: -0.86 -1.99 -1.38; O 124: 1.90 1.27 -1.43; O 119: 0.41 -0.90 -2.67; In 9: 0.28 1.47 -2.70; Zn 69: 0.46 -1.17 2.83; O 97: 2.80 -1.46 -0.34; O 121: -1.60 -0.72 2.82; Zn 62: 2.31 -1.21 -2.20; O 158: -0.99 2.53 2.11; O 126: 0.55 -2.86 1.84; O 148: -3.15 1.24 0.88; O 130: -1.77 1.49 -2.67; O 151: 2.21 2.60 0.97; In 30: -2.03 -2.65 1.79; O 163: 0.13 -3.72 -1.02", "about_this_form": ["The perfect film here is a lower form of the cell, to which the search for this defect led, though the drawn atoms are the first form's."], "atoms": [{"line": "O 1s of atom 134", "is": "the most changed O within 4 Å", "neighbours_(and_how_many_O_each_metal_has)": "In at 2.01 Å (4 O), In at 2.17 Å (6 O), In at 2.30 Å (6 O), Zn at 2.32 Å (5 O)", "from_the_defect_Å": 2.28, "in_the_perfect_film": "In at 2.04 Å (5 O), In at 2.08 Å (5 O), In at 2.15 Å (6 O)", "moved_from_there_Å": 0.8, "initial-state_shift_in_r²SCAN_eV": 0.49, "of_which_the_change_from_the_perfect_film_eV": 0.76, "shift_with_the_hole_eV": {"r²SCAN": 0.13, "LAK": 0.14, "HSE06": 0.16}}, {"line": "In 3d of atom 4", "is": "the most changed metal within 4 Å", "neighbours": "O at 2.01, 2.03, 2.11 and 2.11 Å; nearest metal Zn at 3.20 Å", "from_the_defect_Å": 2.57, "in_the_perfect_film": "O at 2.04, 2.10, 2.13, 2.14 and 2.35 Å; nearest metal Zn at 3.22 Å", "moved_from_there_Å": 0.44, "initial-state_shift_in_r²SCAN_eV": 0.67, "of_which_the_change_from_the_perfect_film_eV": 0.59, "shift_with_the_hole_eV": {"r²SCAN": 0.62, "LAK": 0.61, "HSE06": 0.71}}], "other_atoms_within_4_Å": {"columns": "the atom (and its neighbours), its distance from the defect in Å, its initial-state shift in r²SCAN, and the change in that from the perfect film, in eV", "rows": ["O 165 (In2Zn2, was In3Zn) 1.95 0.16 0.33", "Zn 55 (5 O, was 4 O) 2.02 0.15 0.26", "In 17 (5 O, was 6 O) 2.44 0.31 0.24", "O 124 (In3, was In3Zn) 2.70 0.23 0.40", "O 119 (In3Zn) 2.84 0.97 0.45", "In 9 (5 O) 3.09 0.09 0.12", "Zn 69 (4 O) 3.09 -0.03 0.29", "O 97 (InGaZn, was In2GaZn) 3.17 0.85 0.18", "O 121 (InGaZn2) 3.32 -0.20 -0.26", "Zn 62 (4 O, was 5 O) 3.41 0.50 0.11", "O 158 (In2GaZn) 3.44 0.43 -0.01", "O 126 (In3Zn, was In2Zn) 3.45 -0.01 0.15", "O 148 (In2Zn2) 3.50 -0.34 -0.05", "O 130 (In2Zn) 3.53 0.21 0.06", "O 151 (In3Ga) 3.55 -0.02 0.04", "In 30 (6 O, was 5 O) 3.78 -0.31 0.05", "O 163 (In4) 3.86 0.46 0.27"]}, "initial-state_shifts_in_r²SCAN_of_the_cell's_95_O": {"mean_change_from_the_perfect_film_of_the_12_within_4_Å_eV": 0.19, "greatest_eV": {"here": 1.01, "at_the_same_sites_in_the_perfect_film": 0.77}, "number_over_+0.8_eV": {"here": 4, "at_the_same_sites_in_the_perfect_film": 0}}, "rough_addition_to_the_shifts_beside_the_defect_if_it_were_alone,_with_no_background_or_free_carriers,_as_a_point_charge_in_the_film's_calculated_static_permittivity_eV": 0.39, "mean_seconds_for_one_hole_on_16_vCPUs,_with_the_last_two_starting_from_r²SCAN's_orbitals": {"the start in PBEsol": 226, "r²SCAN": 373, "LAK": 476, "HSE06": 2552}, "run_times": ["r²SCAN ground state, with core levels and field gradients, in VASP, 2 runs (167 to 168 atoms): 406 to 880 s each on 16 vCPUs (AMD EPYC, Intel Xeon).", "single points with a core hole in r²SCAN, then LAK, then HSE06, in VASP, 2 runs (167 atoms): 3,145 to 4,114 s each on 16 vCPUs (AMD EPYC).", "LAK ground state, with core levels and field gradients, in VASP (167 atoms): 771 s on 16 vCPUs (AMD EPYC).", "HSE06 ground state, with core levels and field gradients, in VASP (167 atoms): 4,411 s on 16 vCPUs (AMD EPYC)."]}